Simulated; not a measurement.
{"formula": "DyCu4Au", "space_group": "F-43m", "property": "Mössbauer parameters", "of": {"nucleus": "197Au"}, "method": {"name": "r²SCAN", "program": "our DFT code", "known_error": "In our tests on ten salts, and no alloy, its splittings missed the measured ones by 0.4 mm/s on average, and by as much where they were small."}, "notes": ["The parameters are for atoms at rest. They are calculated with harder PAW data than usual. Velocities are for the γ ray of 77.3 keV.", "The line was fitted to shifts from −1.47 to +2.45 mm/s, so one outside that range may be further off.", "The values leave out spin–orbit coupling.", "The remaining notes are on the crystal's structure and ground state.", "Dy is calculated as trivalent, with its 4f electrons held in the core, so their moment and levels are left out. Its PAW file is pslibrary's, regenerated with an added f projector that was set by agreement with VASP.", "The ground state's values with spin–orbit coupling are our DFT code's without it, plus the changes that VASP finds in r²SCAN, since our DFT code can't add it with our PAW files that hold 4f electrons in the core."], "values": {"sites": {"Au": {"isomer_shift_mm_per_s": null, "quadrupole_splitting_mm_per_s": 0}}}, "structure": {"cell": {"a": 7.049}, "sites": [["Dy", "4a", 0, 0, 0], ["Cu", "16e", 0.6241, 0.6241, 0.6241], ["Au", "4c", 0.25, 0.25, 0.25]], "relaxed_in": "r²SCAN", "starting_structure": "a calculated one from the Open Quantum Materials Database"}, "ground_state": {"method": "r²SCAN", "program": "our DFT code", "energy_above_hull_meV_per_atom": 0, "magnetic_order_without_4f_moments": "none"}, "notes_on_the_results": {"notes": ["At Au the isomer shift comes out as +2.64 mm/s.", "By Löwdin's projections, Au's d orbitals hold 9.65 electrons. These counts move charge from anions to cations, so they compare only between sites with like neighbours, and to about 0.03 electron.", "The isomer shift is against a source in Pt, from the density at the nucleus by a straight line that is fitted to the measured shifts of 12 sites. It misses those by nearly a fifth of their range, so the shift isn't given as a value. Any hyperfine field from the 4f moments of Dy is left out."]}, "run_times": {"this_property": ["Our DFT code, r²SCAN single point with electric field gradients, 2 runs (6 atoms, 800 eV cutoff): 24 s (13×13×13 k-mesh) and 52 s (17×17×17 k-mesh) on 4 vCPUs (AMD EPYC).", "Our DFT code, r²SCAN single point (6 atoms, 1,024 k-points): 15 s on 4 vCPUs (AMD EPYC).", "Together these used 6.1 vCPU-minutes."]}}